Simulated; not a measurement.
{"formula": "Sc2In4O9", "space_group": "P-3c1", "property": "relaxed structure and formation energy", "method": {"name": "r²SCAN", "program": "dft", "known_error": "On oxides and halides in our tests, it missed measured formation enthalpies by 0.07 eV per atom and volumes by 1% on average. Its competing phases and elements may have used any of our builds. Put on one zero, their energies agreed within 0.13 meV per atom in nine of ten, but about one magnetic run in fifty ended in another state."}, "notes": ["A learned potential took the relaxation's first steps, and DFT finished it. No distortion of lower symmetry was looked for, except any that an order of spins or orbitals brings, so the crystal may be unstable against one.", "The hull is built from a list of measured and predicted phases of these elements, in the same method. Most of those were relaxed by a learned potential and then loosely by DFT, which in a few left the potential's cell as it was.", "In our tests the cohesive energies of 22 transition metals missed by 0.4 eV per atom on average, and a compound carries its elements' errors in proportion.", "A label such as In1 counts that element's sites, in the structure's order.", "The formation energy is relative to hcp Sc (ferromagnetic in r²SCAN, unlike the real metal; the moments lower that metal by about 40 meV per Sc atom), tetragonal In and O₂ molecules.", "Our list of phases has no other structure of this formula, so none was compared.", "The gap in r²SCAN is typically 20 to 30% too narrow, by our tests."], "structure": {"cell": {"a": 5.441, "c": 14.524}, "sites": [["Sc", "4c", 0, 0, 0.1448], ["In", "4d", "1/3", "2/3", 0.0233], ["In", "4d", "1/3", "2/3", 0.3096], ["O", "6f", 0.2903, 0, 0.25], ["O", "12g", 0.0359, 0.3604, 0.9161]], "relaxed_in": "r²SCAN", "before_relaxation": {"source": "a calculated one from the Alexandria database", "space_group": "P-3c1", "cell": {"a": 5.501, "c": 14.713}, "sites": [["Sc", "4c", 0, 0, 0.1448], ["In", "4d", "1/3", "2/3", 0.0232], ["In", "4d", "1/3", "2/3", 0.3095], ["O", "6f", 0.2889, 0, 0.25], ["O", "12g", 0.0357, 0.359, 0.9159]]}}, "values": {"formation_energy_eV_per_atom": -2.479, "energy_above_hull_meV_per_atom": 41, "cohesive_energy_eV_per_atom": 5.36, "band_gap_eV": 3.06, "gap_is_direct": false, "least_direct_gap_eV": 3.18, "density_g_per_cm3": 6.18, "volume_Å3_per_atom": 12.41, "magnetic_order": "none", "dimensions_of_bonding": 3, "is_polar": false, "nearest_neighbours_Å": {"Sc–O": 2.07, "In–O": 2.13}, "neighbours": {"Sc": "6 O (3 at 2.07 and 3 at 2.20 Å) [ScO₆ octahedron, angles 77 to 103°]", "In1": "6 O (3 at 2.13 and 3 at 2.26 Å) [InO₆ octahedron, angles 78 to 104°]", "In2": "6 O (3 at 2.13 and 3 at 2.26 Å) [InO₆ octahedron, angles 78 to 105°]", "O1": "2 In at 2.13 Å and 2 Sc at 2.20 Å", "O2": "1 Sc at 2.07 Å and 3 In (1 at 2.13 and 2 at 2.26 Å)"}, "shortest_distances_of_other_pairs_Å": {"Sc–Sc": 3.05, "In–In": 3.1, "Sc–In": 3.21}, "lowest_mixture_of_other_formulas": [{"formula": "In2O3", "space_group": "Ia-3", "share_of_atoms": 0.667, "formation_energy_eV_per_atom": -1.851, "structure_is_from": "the Materials Project"}, {"formula": "Sc2O3", "space_group": "Ia-3", "share_of_atoms": 0.333, "formation_energy_eV_per_atom": -3.857, "structure_is_from": "the Materials Project"}], "energy_above_that_mixture_meV_per_atom": 41}, "notes_on_the_results": {"notes": ["Through its 6 O, Sc shares a face with 1 Sc, edges with 3 In, and corners with 9 In. Through its 6 O, In1 shares a face with 1 In, edges with 3 In, and corners with 6 Sc and 3 In (In–O–In 130°). Through its 6 O, In2 shares a face with 1 In, edges with 3 Sc, and corners with 3 Sc and 6 In (In–O–In 115 to 130°).", "No moments survive from a start with parallel spins.", "The band gap is indirect, from K to Γ. The least direct gap lies at Γ."]}, "run_times": {"relaxation_and_ground_state": ["The learned potential PET-MAD, first guess at the structure, which DFT may not use (30 atoms): 12 s on 4 vCPUs (AMD EPYC).", "r²SCAN single point (30 atoms, 36 k-points, spin-polarised): 19 s on 4 vCPUs (AMD EPYC).", "r²SCAN single point (30 atoms, 144 k-points): 10 s on 16 vCPUs (AMD EPYC).", "r²SCAN relaxation (30 atoms, 36 k-points, 5 steps): 8 s on 16 vCPUs (AMD EPYC).", "r²SCAN single point with band energies (30 atoms, 36 k-points, bands at 34 k-points): 10 s on 16 vCPUs (AMD EPYC).", "r²SCAN single point with band energies (30 atoms, 36 k-points, bands at 7 k-points): 13 s on 4 vCPUs (AMD EPYC).", "Together these used 10 vCPU-minutes."]}}